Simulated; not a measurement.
{"formula": "NaAg2ScBr6", "space_group": "R3", "property": "effective masses", "method": {"name": "r²SCAN+rVV10 without spin–orbit coupling or phonons, as the bare bands' conductivity masses, averaged over each edge's carriers at 300 K", "program": "The DFT code and BoltzTraP2 26.3.1"}, "notes": ["A carrier's mass is the harmonic mean over directions.", "The distance to the next band is the least at one k-point, among the states within 0.1 eV of the edge.", "Coordinates of k are in the reciprocal axes of the conventional cell.", "The remaining notes are on the crystal's structure and ground state.", "r²SCAN+rVV10 puts Cu's and Ag's filled d levels too high, so such a compound's gap is typically 1 to 2 eV too narrow, and can close."], "caution": "Some of these results are doubtful; see the notes after them.", "values": {"electron_mass_mₑ": 4.5, "electron_masses_by_direction_mₑ": {"in the ab plane": 3.2, "along c": 25}, "electron_density_of_states_mass_mₑ": 9.0, "effective_density_of_conduction_states_at_300_K_per_cm3": 6.8e+20, "conduction_bottom_at": "zone-boundary point k = (0.5, 0, 0.5)", "distance_to_the_next_conduction_band_eV": 0.02, "hole_mass_mₑ": 2.1, "hole_masses_by_direction_mₑ": {"in the ab plane": 2.5, "along c": 1.5}, "hole_density_of_states_mass_mₑ": 8.9, "effective_density_of_valence_states_at_300_K_per_cm3": 6.6e+20, "valence_top_at": "zone-boundary point k = (0, 0.5, 1)", "distance_to_the_next_valence_band_eV": 0.0}, "structure": {"cell": {"a": 7.03, "c": 19.096}, "sites": [["Na", "3a", 0, 0, 0], ["Ag", "3a", 0, 0, 0.1891], ["Ag", "3a", 0, 0, 0.6988], ["Sc", "3a", 0, 0, 0.5056], ["Br", "9b", 0.0292, 0.3457, 0.0943], ["Br", "9b", 0.0299, 0.6651, 0.2557]], "relaxed_in": "r²SCAN+rVV10", "starting_structure": "a calculated one from the Alexandria database"}, "ground_state": {"method": "r²SCAN+rVV10", "program": "dft", "energy_above_hull_meV_per_atom": 30, "magnetic_order": "none"}, "notes_on_the_results": {"on_the_method": {"known_error": "We have no test on bands as narrow as its electrons', whose masses depend strongly on the functional, and whose real carriers often hop as small polarons, while in our tests the holes' masses of nine semiconductors were 13% off HSE06's."}}, "run_times": {"this_property": ["r²SCAN+rVV10 single point with band energies, 2 runs (10 atoms, 50 k-points): 12 s (bands at 3 k-points) and 26 s (bands at 40 k-points) on 4 vCPUs (Intel Xeon).", "r²SCAN+rVV10 single point with band energies, 4 runs (10 atoms, 50 k-points): from 24 s (bands at 267 k-points) to 43 s (bands at 320 k-points) on 16 vCPUs (Intel Xeon), summing to 2.2 min.", "BoltzTraP2, band interpolation and Boltzmann transport (10 atoms, 5 bands, 561 irreducible k-points): 21 s on 4 vCPUs (AMD EPYC).", "Together these used 39 vCPU-minutes."]}}